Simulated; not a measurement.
{"formula": "C28H37N3O9", "space_group": "P1", "property": "refractive index and optical absorption", "method": {"name": "r²SCAN+rVV10 by independent particles, moved to HSE06's gap, without excitons, local fields, phonons or spin–orbit coupling", "program": "dft", "known_error": "In our tests on three crystals of molecules or rare-gas atoms the refractive index was 6 to 9% too high, partly because their relaxed cells are denser than the measured ones."}, "notes": ["Local fields, which are strong in a molecule or a molecular ion, would lower the index most along its bonds, and can halve the birefringence, though they hardly changed a carbonate's.", "The onsets rest on HSE06's gap, which is too narrow in such crystals, and leave out excitons, which lower a real edge and so take back much of that error, or reverse it. In our two tests, that gap lay 0.3 and 0.4 eV above the measured edge of absorption.", "The remaining notes are on the crystal's structure and ground state.", "In a crystal of molecules, the gap in r²SCAN+rVV10 was typically 35 to 45% narrower than by G₀W₀ in our tests."], "values": {"refractive_index_at_long_wavelengths": 1.71, "electronic_permittivity": 2.94, "refractive_index_at_589_nm": 1.75, "refractive_index_at_589_nm_by_polarisation": {"at 27° from a": 1.56, "at 48° from c": 1.84, "at 36° from b": 1.86}, "birefringence_at_long_wavelengths": 0.258, "birefringence_at_589_nm": 0.298, "abbe_number": 18, "onset_of_direct_absorption_at_1_per_μm_eV": 3.04, "onset_above_band_gap_eV": 0.01, "onset_of_direct_absorption_at_10_per_μm_eV": 4.33, "direct_absorption_at_589_nm_per_μm": 0, "efficiency_of_an_ideal_solar_cell_0.5_μm_thick_by_direct_absorption_percent": 2.2}, "structure": {"cell": {"a": 7.338, "b": 7.738, "c": 11.845, "alpha": 78.87, "beta": 74.18, "gamma": 89.33}, "sites": [["C", "1a", 0, 0, 0], ["C", "1a", 0.0033, 0.3502, 0.3271], ["C", "1a", 0.1231, 0.0067, 0.3334], ["C", "1a", 0.1399, 0.2725, 0.6866], ["C", "1a", 0.1345, 0.3065, 0.2279], ["C", "1a", 0.1737, 0.4309, 0.6057], ["C", "1a", 0.2021, 0.1357, 0.2298], ["C", "1a", 0.2304, 0.1222, 0.6559], ["C", "1a", 0.2989, 0.4392, 0.4923], ["C", "1a", 0.3549, 0.1241, 0.5437], ["C", "1a", 0.3902, 0.2859, 0.4592], ["C", "1a", 0.4219, 0.3801, 0.8478], ["C", "1a", 0.4441, 0.9546, 0.52], ["C", "1a", 0.4602, 0.9543, 0.1384], ["C", "1a", 0.4878, 0.8582, 0.0313], ["C", "1a", 0.5127, 0.3055, 0.3368], ["C", "1a", 0.5817, 0.4079, 0.7328], ["C", "1a", 0.6305, 0.878, 0.7718], ["C", "1a", 0.6641, -0.0019, 0.1431], ["C", "1a", 0.6881, 0.1698, 0.1815], ["C", "1a", 0.7046, 0.8418, 0.9795], ["C", "1a", 0.7753, 0.8493, 0.842], ["C", "1a", 0.7885, 0.0005, 0.0137], ["C", "1a", 0.8238, 0.5871, 0.4324], ["C", "1a", 0.8583, 0.5853, 0.9375], ["C", "1a", 0.9318, 0.2217, 0.4307], ["C", "1a", 0.9468, 0.5353, 0.3217], ["C", "1a", 0.9919, 0.0508, 0.4311], ["H", "1a", 0.0372, 0.8994, 0.0671], ["H", "1a", 0.0506, 0.1281, 0.0076], ["H", "1a", 0.0444, 0.2672, 0.775], ["H", "1a", 0.0768, 0.9751, 0.9121], ["H", "1a", 0.108, 0.55, 0.6292], ["H", "1a", 0.1652, 0.8715, 0.339], ["H", "1a", 0.1854, 0.4066, 0.1476], ["H", "1a", 0.2055, -0.0012, 0.7205], ["H", "1a", 0.2448, 0.701, 0.093], ["H", "1a", 0.3021, 0.4613, 0.8371], ["H", "1a", 0.3678, 0.2425, 0.8705], ["H", "1a", 0.3916, 0.2084, 0.0662], ["H", "1a", 0.3976, 0.9057, 0.4516], ["H", "1a", 0.3972, 0.8602, 0.2206], ["H", "1a", 0.4297, 0.5814, 0.3453], ["H", "1a", 0.4056, 0.8543, 0.602], ["H", "1a", 0.427, 0.6074, 0.1254], ["H", "1a", 0.4377, 0.527, 0.9682], ["H", "1a", 0.4368, 0.9452, 0.9634], ["H", "1a", 0.5332, 0.3663, 0.6624], ["H", "1a", 0.5091, 0.7845, 0.8105], ["H", "1a", 0.5982, -0.0297, 0.4871], ["H", "1a", 0.5815, 1.0122, 0.7682], ["H", "1a", 0.6301, 0.5461, 0.7031], ["H", "1a", 0.6485, 0.2812, 0.1228], ["H", "1a", 0.7022, 0.3305, 0.7463], ["H", "1a", 0.6909, 0.5081, 0.4658], ["H", "1a", 0.6964, 0.8621, 0.6803], ["H", "1a", 0.7529, 0.62, 0.1113], ["H", "1a", 0.7927, 0.7257, 0.4137], ["H", "1a", 0.7942, 0.2552, 0.9426], ["H", "1a", 0.834, 0.1928, 0.1828], ["H", "1a", 0.8343, 0.8335, 0.2156], ["H", "1a", 0.8329, 0.2536, 0.5094], ["H", "1a", 0.8951, 0.5613, 0.5035], ["H", "1a", 0.8885, 0.951, 0.8027], ["H", "1a", 0.9383, -0.0512, 0.5102], ["O", "1a", 0.0023, 0.646, 0.2284], ["O", "1a", 0.3272, 0.5962, 0.417], ["O", "1a", 0.4835, 0.414, 0.946], ["O", "1a", 0.5677, 0.1565, 0.3018], ["O", "1a", 0.5612, 0.451, 0.269], ["O", "1a", 0.6997, 0.8504, 0.225], ["O", "1a", 0.7398, 0.1445, 0.9351], ["O", "1a", 0.8623, 0.6816, 0.8291], ["O", "1a", 0.9273, 0.4406, 0.9496], ["N", "1a", 0.337, 0.1005, 0.1317], ["N", "1a", 0.3862, 0.6882, 0.0586], ["N", "1a", 0.7739, 0.6738, 0.0236]], "relaxed_in": "r²SCAN+rVV10", "starting_structure": "a measured one from the Crystallography Open Database"}, "ground_state": {"method": "r²SCAN+rVV10", "program": "dft", "energy_above_hull_meV_per_atom": 162, "magnetic_order": "none"}, "notes_on_the_results": {"notes": ["Every transition is moved up by 0.84 eV, which makes the least direct gap 3.04 eV, as in HSE06. That is also its band gap, to within 0.02 eV.", "The transition across r²SCAN+rVV10's least direct gap, at Γ, is weak: its Kane energy 2|p|²/m is 0.12 eV, as a mean over polarisations. The first transition at that point whose mean Kane energy is 1 eV or more lies 2.79 eV higher.", "Some polarisation reaches 1 per μm at 3.04 eV, and each has done so by 3.50 eV. But they don't all reach it at once until 4.66 eV.", "Up to 10 eV, the mean ε₂, smoothed by 0.1 eV, has 7 peaks, of which the lowest in energy and the most prominent are 0.58 at 3.1 eV, 2.5 at 4.9 eV, 1.9 at 5.8 eV and 2.4 at 6.6 eV.", "The mean indices, the absorption, its onsets and the efficiency are from n and k averaged over the three principal polarisations, whose permittivities are the eigenvalues of the complex tensor. The electronic permittivity is the mean of those eigenvalues in the static limit, and so needn't be the mean index squared.", "Sunlight (AM1.5G) offers 1.7 mA/cm² above the band gap of 3.03 eV, of which a film 500 nm thick on a mirror, with no reflection at its front, absorbs 0.9. With only the radiative loss of a perfect absorber with that gap, a film's efficiency would be 2.2%.", "The remaining notes are on the crystal's structure and ground state.", "Its volume ends 7% smaller than in the measured structure from which it began. The calculation leaves out thermal and zero-point expansion."]}, "run_times": {"this_property": ["HSE06 single point with band energies (77 atoms, 18 k-points, bands at 6 k-points): 66 s on 32 vCPUs (Intel Xeon).", "r²SCAN+rVV10 single point with independent-particle optics (77 atoms, 36 k-points, 276 bands, k·p interpolation between the k-points): 99 s on 16 vCPUs (Intel Xeon).", "r²SCAN+rVV10 single point with independent-particle optics (77 atoms, 36 k-points, 1 k-point for the optics, 96 empty bands): 76 s on 16 vCPUs (Intel Xeon).", "Together these used 82 vCPU-minutes."]}}